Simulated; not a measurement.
{"formula": "MgO", "space_group": "Fm-3m", "property": "the optical frequencies, with the atoms that move in each", "method": {"name": "lattice dynamics at Γ, starting from the crystal as relaxed in MS2", "program": "VASP 6.6.1", "run_in": "MS2", "as_run": ["VASP calculated the vibrations at Γ from displacements in MS2, for the relaxed crystal."], "in_general": "The harmonic frequencies at the zone centre of the primitive cell are calculated in the ground state's own method and magnetic order, for a metal or an insulator. They leave out the longitudinal shift, anharmonicity and the rest of the zone, so they can't show that a crystal is stable. Against 15 or more crystals' measurements, r²SCAN's and HSE06's highest frequency was typically 2 or 3% off, more if soft. Our DFT code gives the force constants, or VASP the forces on displaced atoms, from which our own scripts take them. The scripts impose the crystal's symmetry and the acoustic sum rule, and find the modes."}, "notes": ["VASP calculated the vibrations at Γ from displacements in MS2, for the relaxed crystal."], "values": {"lowest_optical_vibration_at_Γ_in_cm⁻¹": 399, "highest_vibration_at_Γ_without_the_longitudinal_shift_in_cm⁻¹": 399}, "structure": {"cell": {"a": 4.196}, "sites": [["Mg", "4a", 0, 0, 0], ["O", "4b", 0.5, 0.5, 0.5]], "relaxed_in": "MS2", "starting_structure": "a measured one from the Crystallography Open Database"}, "notes_on_the_results": {"notes": ["Optical vibrations at Γ in cm⁻¹: 399 (×3). Its kinetic energy is 60% O and 40% Mg. In a polar crystal these are the transverse frequencies.", "Each element's frequency in cm⁻¹, if one of its atoms moved in every primitive cell, all in step, with the other atoms held, as a root mean square over sites and directions: Mg 252 and O 310. That leaves out the forces between an atom and its own copies, the nearest 3.0 Å away, so an atom that moved alone could be far faster. The root mean square of all the frequencies at Γ, with the three acoustic ones as zero, is 282 cm⁻¹."]}, "run_times": {"this_calculation": ["VASP, MS2 forces in one displaced cell for Γ phonons, 2 runs (2 atoms, 8×8×8 k-mesh): 14 to 25 s each on 16 vCPUs (AMD EPYC)."]}}